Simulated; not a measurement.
{"material": "amorphous Dy₀.₇La₀.₃O₁.₅ on 4H-SiC", "family": "amorphous insulators on GaN and silicon carbide", "design": {"channel": "4H-SiC", "host": "Dy", "guest": "La", "share": 0.3, "nitrogen": 0}, "what": "one periodic stack of partly crystallised Dy₀.₇La₀.₃O₁.₅ and 4H-SiC(0001), with two interfaces", "formula": "Dy25La11C120H24O66Si120", "method": "Quenched from the melt with the learned potential PET-MAD, and partly relaxed in r²SCAN (our DFT code) with the channel's inner planes held. The barriers use this stack's line-up, HSE06 edges for the channel, and dielectric-dependent PBE0 edges for the vibrating glass. The channel is two mirrored halves, whose backs are capped with hydrogen and face each other across a gap.", "check_against_measurements": {"summary": "Barriers for holes were compared with 18 photoemission values from three groups, mostly of simple oxides on GaN. A change of insulator within one group's values was 0.63 eV off, against 1.03 eV for predicting no change, but among the metal oxides alone it was hardly better than predicting no change. Barriers for electrons failed the same check (1.6 eV off, no better than no change), and oxynitrides, the interface's own dipole and the other properties are unchecked.", "properties": {"barrier for holes": {"bar": "missed, with an error in a change of 0.63 eV, where 0.5 was allowed and predicting no change gives 1.03", "least_change_taken_as_resolved": "0.65 eV"}}, "failed": {"barrier for electrons": "an error in a change of 1.63 eV, against a bar of 0.50 and 1.60 for predicting no change"}}, "known_limit": "Against 12 measured cases on GaN and SiC, ten of this method's conduction edges were within about 0.8 eV, as often high as low. MgO's was about 3 eV too low, and that of an oxide of Al and Ti 1.5 eV too high. So a change in the barrier for electrons between insulators was no better than predicting none. Where our DFT code holds a lanthanide's 4f shell in the core, it uses pslibrary's PAW files with an added f projector. That projector was set by agreement with VASP, so a repeat in VASP isn't wholly independent.", "caveats": ["The learned potential treated Dy as Y. DFT has Dy with its 4f shell in the core, so the edges leave out any 4f levels.", "By our own rule, a cell is partly crystallised if its cations' strongest Bragg peak is over half a perfect crystal's. Glassy ones have 0.15 to 0.4 of it, and some lie between.", "The hybrid's gaps of these glasses can miss those of real films by about 2 eV either way. Silica's is 9.9 eV against a measured 8.9 (Afanas'ev and Stesmans, 2000), and MgO's barriers on GaN are 2.3 eV for holes and 0.1 for electrons, against a measured 1.2 and 2.8 (Supardan and colleagues, 2019)."], "caution": "Some of these results are doubtful; see the notes after them.", "quench_ps": 13.8, "partly_crystallised": true, "strongest_bragg_peak_of_the_cations": 0.683, "barriers_ev": {"electrons": 0.344, "holes": 1.99}, "r2scan_gap_at_one_k_point_ev": 1.102, "largest_force_left_ev_angstrom": 0.042, "structure_from_learned_potential": {"lattice_angstrom": [[9.228, 5.328, 0.0], [-9.228, 5.328, 0.0], [0.0, 0.0, 45.624]], "sites_fractional": [["Si", 0.0004, 0.4998, 0.6032], ["Si", 0.1661, 0.8366, 0.6017], ["Si", 0.999, 0.0009, 0.601], ["Si", 0.1691, 0.338, 0.6005], ["Si", 0.3334, 0.6681, 0.6014], ["Si", 0.3356, 0.1703, 0.6], ["Si", 0.5004, 0.5042, 0.6007], ["Si", 0.6638, 0.8329, 0.6002], ["Si", 0.4998, 0.9976, 0.5999], ["Si", 0.6639, 0.3296, 0.6004], ["Si", 0.8328, 0.668, 0.6023], ["Si", 0.8348, 0.1657, 0.6019], ["C", 0.1651, 0.6677, 0.5883], ["C", 0.3333, 0.0017, 0.5871], ["C", 0.1665, 0.168, 0.5876], ["C", 0.3339, 0.5026, 0.5867], ["C", 0.4986, 0.8319, 0.5862], ["C", 0.5007, 0.3359, 0.5867], ["C", 0.6683, 0.6682, 0.5871], ["C", 0.833, 0.9996, 0.5872], ["C", 0.6678, 0.1655, 0.587], ["C", 0.8334, 0.5001, 0.5888], ["C", 0.9989, 0.8341, 0.5876], ["C", 0.0003, 0.3349, 0.5879], ["Si", 0.1661, 0.6666, 0.5462], ["Si", 0.3331, 0.0001, 0.5456], ["Si", 0.1664, 0.1668, 0.5456], ["Si", 0.3334, 0.5006, 0.5455], ["Si", 0.4995, 0.8328, 0.5453], ["Si", 0.5001, 0.3338, 0.5454], ["Si", 0.6672, 0.6669, 0.5456], ["Si", 0.8332, 0.9999, 0.5457], ["Si", 0.6671, 0.1664, 0.5456], ["Si", 0.8337, 0.5002, 0.5463], ["Si", 0.9995, 0.8333, 0.5458], ["Si", 0.9999, 0.334, 0.546], ["C", 0.1667, 0.5, 0.5318], ["C", 0.3333, 0.8333, 0.5318], ["C", 0.1667, 1.0, 0.5318], ["C", 0.3333, 0.3333, 0.5318], ["C", 0.5, 0.6667, 0.5318], ["C", 0.5, 0.1667, 0.5318], ["C", 0.6667, 0.5, 0.5318], ["C", 0.8333, 0.8333, 0.5318], ["C", 0.6667, 1.0, 0.5318], ["C", 0.8333, 0.3333, 0.5318], ["C", 0.0, 0.6667, 0.5318], ["C", 0.0, 0.1667, 0.5318], ["Si", 0.1667, 0.5, 0.4903], ["Si", 0.3333, 0.8333, 0.4903], ["Si", 0.1667, 1.0, 0.4903], ["Si", 0.3333, 0.3333, 0.4903], ["Si", 0.5, 0.6667, 0.4903], ["Si", 0.5, 0.1667, 0.4903], ["Si", 0.6667, 0.5, 0.4903], ["Si", 0.8333, 0.8333, 0.4903], ["Si", 0.6667, 1.0, 0.4903], ["Si", 0.8333, 0.3333, 0.4903], ["Si", 0.0, 0.6667, 0.4903], ["Si", 0.0, 0.1667, 0.4903], ["C", 0.1667, 0.6667, 0.4765], ["C", 0.3333, 0.0, 0.4765], ["C", 0.1667, 0.1667, 0.4765], ["C", 0.3333, 0.5, 0.4765], ["C", 0.5, 0.8333, 0.4765], ["C", 0.5, 0.3333, 0.4765], ["C", 0.6667, 0.6667, 0.4765], ["C", 0.8333, 0.0, 0.4765], ["C", 0.6667, 0.1667, 0.4765], ["C", 0.8333, 0.5, 0.4765], ["C", 0.0, 0.8333, 0.4765], ["C", 0.0, 0.3333, 0.4765], ["Si", 0.1667, 0.6667, 0.4351], ["Si", 0.3333, 0.0, 0.4351], ["Si", 0.1667, 0.1667, 0.4351], ["Si", 0.3333, 0.5, 0.4351], ["Si", 0.5, 0.8333, 0.4351], ["Si", 0.5, 0.3333, 0.4351], ["Si", 0.6667, 0.6667, 0.4351], ["Si", 0.8333, 0.0, 0.4351], ["Si", 0.6667, 0.1667, 0.4351], ["Si", 0.8333, 0.5, 0.4351], ["Si", 0.0, 0.8333, 0.4351], ["Si", 0.0, 0.3333, 0.4351], ["C", 1.0, 0.5, 0.4214], ["C", 0.1667, 0.8333, 0.4214], ["C", 0.0, 0.0, 0.4214], ["C", 0.1667, 0.3333, 0.4214], ["C", 0.3333, 0.6667, 0.4214], ["C", 0.3333, 0.1667, 0.4214], ["C", 0.5, 0.5, 0.4214], ["C", 0.6667, 0.8333, 0.4214], ["C", 0.5, 1.0, 0.4214], ["C", 0.6667, 0.3333, 0.4214], ["C", 0.8333, 0.6667, 0.4214], ["C", 0.8333, 0.1667, 0.4214], ["Si", 1.0, 0.5, 0.3799], ["Si", 0.1667, 0.8333, 0.3799], ["Si", 0.0, 0.0, 0.3799], ["Si", 0.1667, 0.3333, 0.3799], ["Si", 0.3333, 0.6667, 0.3799], ["Si", 0.3333, 0.1667, 0.3799], ["Si", 0.5, 0.5, 0.3799], ["Si", 0.6667, 0.8333, 0.3799], ["Si", 0.5, 1.0, 0.3799], ["Si", 0.6667, 0.3333, 0.3799], ["Si", 0.8333, 0.6667, 0.3799], ["Si", 0.8333, 0.1667, 0.3799], ["C", 0.1667, 0.6667, 0.3661], ["C", 0.3333, 0.0, 0.3661], ["C", 0.1667, 0.1667, 0.3661], ["C", 0.3333, 0.5, 0.3661], ["C", 0.5, 0.8333, 0.3661], ["C", 0.5, 0.3333, 0.3661], ["C", 0.6667, 0.6667, 0.3661], ["C", 0.8333, 0.0, 0.3661], ["C", 0.6667, 0.1667, 0.3661], ["C", 0.8333, 0.5, 0.3661], ["C", 0.0, 0.8333, 0.3661], ["C", 0.0, 0.3333, 0.3661], ["H", 0.1667, 0.6667, 0.3426], ["H", 0.3333, 0.0, 0.3426], ["H", 0.1667, 0.1667, 0.3426], ["H", 0.3333, 0.5, 0.3426], ["H", 0.5, 0.8333, 0.3426], ["H", 0.5, 0.3333, 0.3426], ["H", 0.6667, 0.6667, 0.3426], ["H", 0.8333, 0.0, 0.3426], ["H", 0.6667, 0.1667, 0.3426], ["H", 0.8333, 0.5, 0.3426], ["H", 0.0, 0.8333, 0.3426], ["H", 0.0, 0.3333, 0.3426], ["Si", 0.0023, 0.5002, 0.9999], ["Si", 0.1665, 0.8375, 0.0002], ["Si", 0.0008, 0.0042, 0.9995], ["Si", 0.1644, 0.3324, 0.0053], ["Si", 0.3327, 0.668, 0.9998], ["Si", 0.3343, 0.1752, 0.9994], ["Si", 0.5061, 0.5034, 0.9996], ["Si", 0.669, 0.8357, 0.9974], ["Si", 0.4991, 0.0031, 0.9983], ["Si", 0.6685, 0.3374, 0.9996], ["Si", 0.8383, 0.6701, 0.9999], ["Si", 0.8294, 0.1669, 0.9988], ["C", 0.1676, 0.6693, 0.0138], ["C", 0.3342, 0.0053, 0.0129], ["C", 0.1666, 0.1671, 0.0152], ["C", 0.3358, 0.502, 0.0138], ["C", 0.501, 0.8355, 0.0124], ["C", 0.5017, 0.3369, 0.014], ["C", 0.6698, 0.6705, 0.0132], ["C", 0.8327, 0.0018, 0.013], ["C", 0.6652, 0.1679, 0.0134], ["C", 0.8364, 0.5024, 0.0139], ["C", 0.0013, 0.8379, 0.0142], ["C", 0.9968, 0.3323, 0.0144], ["Si", 0.1668, 0.6675, 0.055], ["Si", 0.3339, 0.0012, 0.0546], ["Si", 0.1665, 0.1663, 0.0559], ["Si", 0.3339, 0.5002, 0.0554], ["Si", 0.5006, 0.8341, 0.0543], ["Si", 0.5005, 0.3339, 0.055], ["Si", 0.6674, 0.6676, 0.0547], ["Si", 0.8326, 0.9998, 0.0545], ["Si", 0.6661, 0.1664, 0.0547], ["Si", 0.8338, 0.5004, 0.055], ["Si", 0.0, 0.8341, 0.0551], ["Si", 0.9989, 0.3327, 0.0556], ["C", 0.1667, 0.5, 0.0689], ["C", 0.3333, 0.8333, 0.0689], ["C", 0.1667, 1.0, 0.0689], ["C", 0.3333, 0.3333, 0.0689], ["C", 0.5, 0.6667, 0.0689], ["C", 0.5, 0.1667, 0.0689], ["C", 0.6667, 0.5, 0.0689], ["C", 0.8333, 0.8333, 0.0689], ["C", 0.6667, 1.0, 0.0689], ["C", 0.8333, 0.3333, 0.0689], ["C", 0.0, 0.6667, 0.0689], ["C", 0.0, 0.1667, 0.0689], ["Si", 0.1667, 0.5, 0.1104], ["Si", 0.3333, 0.8333, 0.1104], ["Si", 0.1667, 1.0, 0.1104], ["Si", 0.3333, 0.3333, 0.1104], ["Si", 0.5, 0.6667, 0.1104], ["Si", 0.5, 0.1667, 0.1104], ["Si", 0.6667, 0.5, 0.1104], ["Si", 0.8333, 0.8333, 0.1104], ["Si", 0.6667, 1.0, 0.1104], ["Si", 0.8333, 0.3333, 0.1104], ["Si", 0.0, 0.6667, 0.1104], ["Si", 0.0, 0.1667, 0.1104], ["C", 0.1667, 0.6667, 0.1242], ["C", 0.3333, 0.0, 0.1242], ["C", 0.1667, 0.1667, 0.1242], ["C", 0.3333, 0.5, 0.1242], ["C", 0.5, 0.8333, 0.1242], ["C", 0.5, 0.3333, 0.1242], ["C", 0.6667, 0.6667, 0.1242], ["C", 0.8333, 0.0, 0.1242], ["C", 0.6667, 0.1667, 0.1242], ["C", 0.8333, 0.5, 0.1242], ["C", 0.0, 0.8333, 0.1242], ["C", 0.0, 0.3333, 0.1242], ["Si", 0.1667, 0.6667, 0.1656], ["Si", 0.3333, 0.0, 0.1656], ["Si", 0.1667, 0.1667, 0.1656], ["Si", 0.3333, 0.5, 0.1656], ["Si", 0.5, 0.8333, 0.1656], ["Si", 0.5, 0.3333, 0.1656], ["Si", 0.6667, 0.6667, 0.1656], ["Si", 0.8333, 0.0, 0.1656], ["Si", 0.6667, 0.1667, 0.1656], ["Si", 0.8333, 0.5, 0.1656], ["Si", 0.0, 0.8333, 0.1656], ["Si", 0.0, 0.3333, 0.1656], ["C", 1.0, 0.5, 0.1792], ["C", 0.1667, 0.8333, 0.1792], ["C", 0.0, 0.0, 0.1792], ["C", 0.1667, 0.3333, 0.1792], ["C", 0.3333, 0.6667, 0.1792], ["C", 0.3333, 0.1667, 0.1792], ["C", 0.5, 0.5, 0.1792], ["C", 0.6667, 0.8333, 0.1792], ["C", 0.5, 1.0, 0.1792], ["C", 0.6667, 0.3333, 0.1792], ["C", 0.8333, 0.6667, 0.1792], ["C", 0.8333, 0.1667, 0.1792], ["Si", 1.0, 0.5, 0.2207], ["Si", 0.1667, 0.8333, 0.2207], ["Si", 0.0, 0.0, 0.2207], ["Si", 0.1667, 0.3333, 0.2207], ["Si", 0.3333, 0.6667, 0.2207], ["Si", 0.3333, 0.1667, 0.2207], ["Si", 0.5, 0.5, 0.2207], ["Si", 0.6667, 0.8333, 0.2207], ["Si", 0.5, 1.0, 0.2207], ["Si", 0.6667, 0.3333, 0.2207], ["Si", 0.8333, 0.6667, 0.2207], ["Si", 0.8333, 0.1667, 0.2207], ["C", 0.1667, 0.6667, 0.2346], ["C", 0.3333, 0.0, 0.2346], ["C", 0.1667, 0.1667, 0.2346], ["C", 0.3333, 0.5, 0.2346], ["C", 0.5, 0.8333, 0.2346], ["C", 0.5, 0.3333, 0.2346], ["C", 0.6667, 0.6667, 0.2346], ["C", 0.8333, 0.0, 0.2346], ["C", 0.6667, 0.1667, 0.2346], ["C", 0.8333, 0.5, 0.2346], ["C", 0.0, 0.8333, 0.2346], ["C", 0.0, 0.3333, 0.2346], ["H", 0.1667, 0.6667, 0.258], ["H", 0.3333, 0.0, 0.258], ["H", 0.1667, 0.1667, 0.258], ["H", 0.3333, 0.5, 0.258], ["H", 0.5, 0.8333, 0.258], ["H", 0.5, 0.3333, 0.258], ["H", 0.6667, 0.6667, 0.258], ["H", 0.8333, 0.0, 0.258], ["H", 0.6667, 0.1667, 0.258], ["H", 0.8333, 0.5, 0.258], ["H", 0.0, 0.8333, 0.258], ["H", 0.0, 0.3333, 0.258], ["La", 0.2801, 0.4187, 0.9413], ["O", 0.5058, 0.5068, 0.964], ["O", 0.5882, 0.2078, 0.8476], ["O", 0.8401, 0.1638, 0.6374], ["La", 0.0585, 0.3215, 0.742], ["O", 0.4425, 0.1545, 0.9053], ["O", 0.3379, 0.3641, 0.8535], ["Dy", 0.1656, 0.1804, 0.6647], ["O", 0.3632, 0.1788, 0.8051], ["O", 0.6953, 0.8748, 0.7004], ["La", 0.7933, 0.4422, 0.8642], ["O", 0.4946, 0.9853, 0.6354], ["O", 0.267, 0.8022, 0.6877], ["La", 0.2086, 0.0203, 0.9287], ["La", 0.4461, 0.8017, 0.7998], ["O", 0.6608, 0.0274, 0.8066], ["O", 0.9289, 0.8856, 0.9097], ["Dy", 0.0102, 0.6744, 0.67], ["O", 0.4405, 0.6144, 0.9105], ["O", 0.16, 0.8384, 0.9646], ["O", 0.9667, 0.8236, 0.698], ["Dy", 0.3826, 0.1856, 0.8595], ["O", 0.6485, 0.9842, 0.9122], ["O", 0.7029, 0.689, 0.7548], ["O", 0.8252, 0.1701, 0.9633], ["O", 0.8739, 0.3316, 0.7736], ["O", 0.651, 0.3145, 0.6364], ["O", 0.975, 0.672, 0.7633], ["O", 0.7442, 0.4598, 0.8102], ["O", 0.6566, 0.83, 0.6362], ["Dy", 0.3572, 0.0105, 0.6664], ["O", 0.8889, 0.3077, 0.8347], ["O", 0.3993, 0.6124, 0.6958], ["O", 0.8872, 0.0526, 0.7541], ["O", 0.7396, 0.4494, 0.689], ["Dy", 0.8223, 0.8463, 0.666], ["O", 0.4851, 0.6075, 0.8105], ["O", 0.2346, 0.797, 0.8098], ["O", 0.8385, 0.6772, 0.6389], ["La", 0.2064, 0.7481, 0.7374], ["Dy", 0.1695, 0.9565, 0.8028], ["La", 0.0302, 0.5188, 0.8043], ["Dy", 0.9252, 0.8649, 0.7435], ["O", 0.9984, 0.0054, 0.6379], ["La", 0.7363, 0.6609, 0.8049], ["O", 0.8382, 0.2534, 0.7149], ["O", 0.3278, 0.6535, 0.9642], ["O", 0.5662, 0.0555, 0.6901], ["Dy", 0.4815, 0.6276, 0.7387], ["O", 0.9757, 0.6743, 0.8482], ["O", 0.8147, 0.547, 0.9091], ["O", 0.359, 0.1975, 0.6933], ["Dy", 0.0425, 0.3035, 0.8687], ["O", 0.4491, 0.8188, 0.8556], ["O", 0.0481, 0.5471, 0.7074], ["O", 0.0122, 0.0224, 0.9643], ["O", 0.1774, 0.3457, 0.6366], ["Dy", 0.7668, 0.2526, 0.6702], ["O", 0.1843, 0.9744, 0.856], ["La", 0.674, 0.0508, 0.8624], ["O", 0.6682, 0.3404, 0.9646], ["La", 0.693, 0.6611, 0.9266], ["Dy", 0.882, 0.0551, 0.93], ["O", 0.4797, 0.8352, 0.7493], ["O", 0.224, 0.5712, 0.7658], ["O", 0.6751, 0.8364, 0.9615], ["Dy", 0.0099, 0.6439, 0.9359], ["Dy", 0.6519, 0.2332, 0.7993], ["O", 0.836, 0.2688, 0.8949], ["Dy", 0.6514, 0.1957, 0.9313], ["O", 0.3408, 0.1788, 0.6366], ["Dy", 0.6772, 0.0367, 0.7308], ["Dy", 0.4377, 0.8155, 0.9295], ["Dy", 0.4453, 0.6051, 0.8616], ["Dy", 0.8985, 0.1013, 0.8031], ["O", 0.335, 0.6674, 0.6372], ["O", 0.1033, 0.2358, 0.9121], ["O", 0.4939, 0.0021, 0.9622], ["La", 0.8076, 0.4498, 0.7365], ["O", 0.1635, 0.8466, 0.6377], ["O", 0.1784, 0.9844, 0.754], ["O", 0.8508, 0.6734, 0.9645], ["O", 0.014, 0.493, 0.9647], ["O", 0.107, 0.2887, 0.7969], ["Dy", 0.2108, 0.7619, 0.8611], ["Dy", 0.3746, 0.19, 0.7419], ["O", 0.5766, 0.2022, 0.753], ["O", 0.941, 0.9077, 0.8063], ["Dy", 0.1942, 0.5077, 0.6715], ["O", 0.5033, 0.5102, 0.6362], ["O", 0.2218, 0.7838, 0.9098], ["Dy", 0.5401, 0.3852, 0.6655], ["O", 0.9082, 0.0653, 0.8546], ["O", 0.6925, 0.6906, 0.8608], ["O", 0.136, 0.306, 0.6962], ["Dy", 0.3299, 0.3712, 0.8022], ["O", 0.3202, 0.1927, 0.9644], ["Dy", 0.9317, 0.8669, 0.8622], ["O", 0.1804, 0.5376, 0.8565], ["O", 0.0033, 0.4999, 0.6401], ["O", 0.3855, 0.3925, 0.7542], ["Dy", 0.5024, 0.8235, 0.6703]]}, "structure_after_r2scan": {"lattice_angstrom": [[9.228, 5.328, 0.0], [-9.228, 5.328, 0.0], [0.0, 0.0, 45.624]], "sites_fractional": [["Si", 0.0009, 0.4986, 0.6025], ["Si", 0.1657, 0.8349, 0.6012], ["Si", 0.9975, 0.9986, 0.6004], ["Si", 0.1689, 0.3357, 0.6003], ["Si", 0.3328, 0.666, 0.6012], ["Si", 0.3351, 0.1684, 0.6], ["Si", 0.5006, 0.5031, 0.6007], ["Si", 0.6633, 0.8319, 0.5999], ["Si", 0.5001, 0.9969, 0.6001], ["Si", 0.6634, 0.3284, 0.6004], ["Si", 0.8327, 0.6653, 0.6017], ["Si", 0.8347, 0.1654, 0.6017], ["C", 0.1655, 0.6669, 0.5879], ["C", 0.3335, 0.0004, 0.5872], ["C", 0.166, 0.1661, 0.5874], ["C", 0.3338, 0.5009, 0.5867], ["C", 0.498, 0.8311, 0.5863], ["C", 0.5002, 0.3347, 0.5868], ["C", 0.6682, 0.6672, 0.587], ["C", 0.8322, 0.9989, 0.587], ["C", 0.6673, 0.1646, 0.587], ["C", 0.833, 0.498, 0.5885], ["C", 0.9986, 0.8325, 0.5873], ["C", 0.0007, 0.3336, 0.5876], ["Si", 0.1662, 0.6664, 0.5461], ["Si", 0.3332, 0.9999, 0.5456], ["Si", 0.1664, 0.1664, 0.5456], ["Si", 0.3334, 0.5003, 0.5456], ["Si", 0.4994, 0.8326, 0.5453], ["Si", 0.5, 0.3336, 0.5455], ["Si", 0.6671, 0.6667, 0.5457], ["Si", 0.833, 0.9998, 0.5456], ["Si", 0.6669, 0.1661, 0.5457], ["Si", 0.8335, 0.4997, 0.5462], ["Si", 0.9994, 0.8329, 0.5457], ["Si", 0.0, 0.3337, 0.546], ["C", 0.1667, 0.5, 0.5318], ["C", 0.3333, 0.8333, 0.5318], ["C", 0.1667, 1.0, 0.5318], ["C", 0.3333, 0.3333, 0.5318], ["C", 0.5, 0.6667, 0.5318], ["C", 0.5, 0.1667, 0.5318], ["C", 0.6667, 0.5, 0.5318], ["C", 0.8333, 0.8333, 0.5318], ["C", 0.6667, 1.0, 0.5318], ["C", 0.8333, 0.3333, 0.5318], ["C", 0.0, 0.6667, 0.5318], ["C", 0.0, 0.1667, 0.5318], ["Si", 0.1667, 0.5, 0.4903], ["Si", 0.3333, 0.8333, 0.4903], ["Si", 0.1667, 1.0, 0.4903], ["Si", 0.3333, 0.3333, 0.4903], ["Si", 0.5, 0.6667, 0.4903], ["Si", 0.5, 0.1667, 0.4903], ["Si", 0.6667, 0.5, 0.4903], ["Si", 0.8333, 0.8333, 0.4903], ["Si", 0.6667, 1.0, 0.4903], ["Si", 0.8333, 0.3333, 0.4903], ["Si", 0.0, 0.6667, 0.4903], ["Si", 0.0, 0.1667, 0.4903], ["C", 0.1667, 0.6667, 0.4765], ["C", 0.3333, 0.0, 0.4765], ["C", 0.1667, 0.1667, 0.4765], ["C", 0.3333, 0.5, 0.4765], ["C", 0.5, 0.8333, 0.4765], ["C", 0.5, 0.3333, 0.4765], ["C", 0.6667, 0.6667, 0.4765], ["C", 0.8333, 0.0, 0.4765], ["C", 0.6667, 0.1667, 0.4765], ["C", 0.8333, 0.5, 0.4765], ["C", 0.0, 0.8333, 0.4765], ["C", 0.0, 0.3333, 0.4765], ["Si", 0.1667, 0.6667, 0.4351], ["Si", 0.3333, 0.0, 0.4351], ["Si", 0.1667, 0.1667, 0.4351], ["Si", 0.3333, 0.5, 0.4351], ["Si", 0.5, 0.8333, 0.4351], ["Si", 0.5, 0.3333, 0.4351], ["Si", 0.6667, 0.6667, 0.4351], ["Si", 0.8333, 0.0, 0.4351], ["Si", 0.6667, 0.1667, 0.4351], ["Si", 0.8333, 0.5, 0.4351], ["Si", 0.0, 0.8333, 0.4351], ["Si", 0.0, 0.3333, 0.4351], ["C", 1.0, 0.5, 0.4214], ["C", 0.1667, 0.8333, 0.4214], ["C", 0.0, 0.0, 0.4214], ["C", 0.1667, 0.3333, 0.4214], ["C", 0.3333, 0.6667, 0.4214], ["C", 0.3333, 0.1667, 0.4214], ["C", 0.5, 0.5, 0.4214], ["C", 0.6667, 0.8333, 0.4214], ["C", 0.5, 1.0, 0.4214], ["C", 0.6667, 0.3333, 0.4214], ["C", 0.8333, 0.6667, 0.4214], ["C", 0.8333, 0.1667, 0.4214], ["Si", 1.0, 0.5, 0.3799], ["Si", 0.1667, 0.8333, 0.3799], ["Si", 0.0, 0.0, 0.3799], ["Si", 0.1667, 0.3333, 0.3799], ["Si", 0.3333, 0.6667, 0.3799], ["Si", 0.3333, 0.1667, 0.3799], ["Si", 0.5, 0.5, 0.3799], ["Si", 0.6667, 0.8333, 0.3799], ["Si", 0.5, 1.0, 0.3799], ["Si", 0.6667, 0.3333, 0.3799], ["Si", 0.8333, 0.6667, 0.3799], ["Si", 0.8333, 0.1667, 0.3799], ["C", 0.1667, 0.6667, 0.3661], ["C", 0.3333, 0.0, 0.3661], ["C", 0.1667, 0.1667, 0.3661], ["C", 0.3333, 0.5, 0.3661], ["C", 0.5, 0.8333, 0.3661], ["C", 0.5, 0.3333, 0.3661], ["C", 0.6667, 0.6667, 0.3661], ["C", 0.8333, 0.0, 0.3661], ["C", 0.6667, 0.1667, 0.3661], ["C", 0.8333, 0.5, 0.3661], ["C", 0.0, 0.8333, 0.3661], ["C", 0.0, 0.3333, 0.3661], ["H", 0.1667, 0.6667, 0.3426], ["H", 0.3333, 0.0, 0.3426], ["H", 0.1667, 0.1667, 0.3426], ["H", 0.3333, 0.5, 0.3426], ["H", 0.5, 0.8333, 0.3426], ["H", 0.5, 0.3333, 0.3426], ["H", 0.6667, 0.6667, 0.3426], ["H", 0.8333, 0.0, 0.3426], ["H", 0.6667, 0.1667, 0.3426], ["H", 0.8333, 0.5, 0.3426], ["H", 0.0, 0.8333, 0.3426], ["H", 0.0, 0.3333, 0.3426], ["Si", 0.0022, 0.4991, 0.9996], ["Si", 0.1655, 0.8358, 0.9997], ["Si", 0.9988, 0.0014, 0.9993], ["Si", 0.1638, 0.3304, 0.01], ["Si", 0.3314, 0.6671, 0.9996], ["Si", 0.3349, 0.1737, 0.9991], ["Si", 0.5063, 0.5003, 0.9994], ["Si", 0.6685, 0.8329, 0.9971], ["Si", 0.4983, 0.0005, 0.9979], ["Si", 0.6676, 0.3343, 0.9991], ["Si", 0.8375, 0.6674, 0.9999], ["Si", 0.8279, 0.1631, 0.9985], ["C", 0.1669, 0.668, 0.0136], ["C", 0.3336, 0.0035, 0.0124], ["C", 0.1661, 0.1651, 0.0149], ["C", 0.3341, 0.4994, 0.0131], ["C", 0.5005, 0.8332, 0.012], ["C", 0.5016, 0.3347, 0.0138], ["C", 0.6689, 0.6679, 0.0129], ["C", 0.8319, 0.9996, 0.0128], ["C", 0.6648, 0.1655, 0.0131], ["C", 0.8357, 0.4997, 0.0135], ["C", 0.0005, 0.8361, 0.0138], ["C", 0.9963, 0.3303, 0.0138], ["Si", 0.1666, 0.6678, 0.0548], ["Si", 0.3341, 0.001, 0.0543], ["Si", 0.1664, 0.1651, 0.0564], ["Si", 0.3344, 0.5005, 0.056], ["Si", 0.5004, 0.8341, 0.0541], ["Si", 0.501, 0.3334, 0.0549], ["Si", 0.6676, 0.667, 0.0545], ["Si", 0.8319, 0.9989, 0.0544], ["Si", 0.6656, 0.1656, 0.0544], ["Si", 0.8338, 0.5002, 0.0547], ["Si", 0.9996, 0.8336, 0.0549], ["Si", 0.9978, 0.3322, 0.0561], ["C", 0.1667, 0.5, 0.0689], ["C", 0.3333, 0.8333, 0.0689], ["C", 0.1667, 1.0, 0.0689], ["C", 0.3333, 0.3333, 0.0689], ["C", 0.5, 0.6667, 0.0689], ["C", 0.5, 0.1667, 0.0689], ["C", 0.6667, 0.5, 0.0689], ["C", 0.8333, 0.8333, 0.0689], ["C", 0.6667, 1.0, 0.0689], ["C", 0.8333, 0.3333, 0.0689], ["C", 0.0, 0.6667, 0.0689], ["C", 0.0, 0.1667, 0.0689], ["Si", 0.1667, 0.5, 0.1104], ["Si", 0.3333, 0.8333, 0.1104], ["Si", 0.1667, 1.0, 0.1104], ["Si", 0.3333, 0.3333, 0.1104], ["Si", 0.5, 0.6667, 0.1104], ["Si", 0.5, 0.1667, 0.1104], ["Si", 0.6667, 0.5, 0.1104], ["Si", 0.8333, 0.8333, 0.1104], ["Si", 0.6667, 1.0, 0.1104], ["Si", 0.8333, 0.3333, 0.1104], ["Si", 0.0, 0.6667, 0.1104], ["Si", 0.0, 0.1667, 0.1104], ["C", 0.1667, 0.6667, 0.1242], ["C", 0.3333, 0.0, 0.1242], ["C", 0.1667, 0.1667, 0.1242], ["C", 0.3333, 0.5, 0.1242], ["C", 0.5, 0.8333, 0.1242], ["C", 0.5, 0.3333, 0.1242], ["C", 0.6667, 0.6667, 0.1242], ["C", 0.8333, 0.0, 0.1242], ["C", 0.6667, 0.1667, 0.1242], ["C", 0.8333, 0.5, 0.1242], ["C", 0.0, 0.8333, 0.1242], ["C", 0.0, 0.3333, 0.1242], ["Si", 0.1667, 0.6667, 0.1656], ["Si", 0.3333, 0.0, 0.1656], ["Si", 0.1667, 0.1667, 0.1656], ["Si", 0.3333, 0.5, 0.1656], ["Si", 0.5, 0.8333, 0.1656], ["Si", 0.5, 0.3333, 0.1656], ["Si", 0.6667, 0.6667, 0.1656], ["Si", 0.8333, 0.0, 0.1656], ["Si", 0.6667, 0.1667, 0.1656], ["Si", 0.8333, 0.5, 0.1656], ["Si", 0.0, 0.8333, 0.1656], ["Si", 0.0, 0.3333, 0.1656], ["C", 1.0, 0.5, 0.1792], ["C", 0.1667, 0.8333, 0.1792], ["C", 0.0, 0.0, 0.1792], ["C", 0.1667, 0.3333, 0.1792], ["C", 0.3333, 0.6667, 0.1792], ["C", 0.3333, 0.1667, 0.1792], ["C", 0.5, 0.5, 0.1792], ["C", 0.6667, 0.8333, 0.1792], ["C", 0.5, 1.0, 0.1792], ["C", 0.6667, 0.3333, 0.1792], ["C", 0.8333, 0.6667, 0.1792], ["C", 0.8333, 0.1667, 0.1792], ["Si", 1.0, 0.5, 0.2207], ["Si", 0.1667, 0.8333, 0.2207], ["Si", 0.0, 0.0, 0.2207], ["Si", 0.1667, 0.3333, 0.2207], ["Si", 0.3333, 0.6667, 0.2207], ["Si", 0.3333, 0.1667, 0.2207], ["Si", 0.5, 0.5, 0.2207], ["Si", 0.6667, 0.8333, 0.2207], ["Si", 0.5, 1.0, 0.2207], ["Si", 0.6667, 0.3333, 0.2207], ["Si", 0.8333, 0.6667, 0.2207], ["Si", 0.8333, 0.1667, 0.2207], ["C", 0.1667, 0.6667, 0.2346], ["C", 0.3333, 0.0, 0.2346], ["C", 0.1667, 0.1667, 0.2346], ["C", 0.3333, 0.5, 0.2346], ["C", 0.5, 0.8333, 0.2346], ["C", 0.5, 0.3333, 0.2346], ["C", 0.6667, 0.6667, 0.2346], ["C", 0.8333, 0.0, 0.2346], ["C", 0.6667, 0.1667, 0.2346], ["C", 0.8333, 0.5, 0.2346], ["C", 0.0, 0.8333, 0.2346], ["C", 0.0, 0.3333, 0.2346], ["H", 0.1667, 0.6667, 0.258], ["H", 0.3333, 0.0, 0.258], ["H", 0.1667, 0.1667, 0.258], ["H", 0.3333, 0.5, 0.258], ["H", 0.5, 0.8333, 0.258], ["H", 0.5, 0.3333, 0.258], ["H", 0.6667, 0.6667, 0.258], ["H", 0.8333, 0.0, 0.258], ["H", 0.6667, 0.1667, 0.258], ["H", 0.8333, 0.5, 0.258], ["H", 0.0, 0.8333, 0.258], ["H", 0.0, 0.3333, 0.258], ["La", 0.2787, 0.4184, 0.9411], ["O", 0.5029, 0.5028, 0.9637], ["O", 0.5822, 0.1929, 0.8461], ["O", 0.8392, 0.1643, 0.6372], ["La", 0.0575, 0.3046, 0.7412], ["O", 0.4399, 0.1404, 0.9045], ["O", 0.3424, 0.3543, 0.8534], ["Dy", 0.1603, 0.1704, 0.6642], ["O", 0.3436, 0.1593, 0.8053], ["O", 0.699, 0.8709, 0.6991], ["La", 0.7895, 0.4317, 0.864], ["O", 0.4969, 0.9866, 0.6359], ["O", 0.2598, 0.787, 0.6868], ["La", 0.2064, 0.0178, 0.9289], ["La", 0.4455, 0.7899, 0.7994], ["O", 0.663, 0.0115, 0.8055], ["O", 0.9282, 0.8755, 0.9097], ["Dy", 0.0131, 0.6704, 0.669], ["O", 0.4356, 0.6034, 0.9101], ["O", 0.1592, 0.8353, 0.9639], ["O", 0.9701, 0.8211, 0.6967], ["Dy", 0.3772, 0.1689, 0.8586], ["O", 0.6468, 0.9747, 0.9118], ["O", 0.6913, 0.6742, 0.7535], ["O", 0.8239, 0.1651, 0.9628], ["O", 0.8758, 0.3162, 0.7732], ["O", 0.6485, 0.3125, 0.6363], ["O", 0.966, 0.6685, 0.7617], ["O", 0.7483, 0.449, 0.8095], ["O", 0.6558, 0.8288, 0.6358], ["Dy", 0.3513, 0.9998, 0.6666], ["O", 0.8766, 0.286, 0.8345], ["O", 0.397, 0.6026, 0.6957], ["O", 0.8941, 0.0411, 0.7539], ["O", 0.7236, 0.4295, 0.6899], ["Dy", 0.8211, 0.8374, 0.6644], ["O", 0.4832, 0.5938, 0.8098], ["O", 0.2299, 0.779, 0.8087], ["O", 0.8394, 0.6713, 0.6382], ["La", 0.2019, 0.7356, 0.7368], ["Dy", 0.1606, 0.9354, 0.8021], ["La", 0.0353, 0.4979, 0.8051], ["Dy", 0.9214, 0.8464, 0.742], ["O", 0.9938, 0.9995, 0.6371], ["La", 0.7359, 0.6467, 0.8028], ["O", 0.8345, 0.2365, 0.714], ["O", 0.3262, 0.6499, 0.964], ["O", 0.5564, 0.0377, 0.6912], ["Dy", 0.4618, 0.6052, 0.7396], ["O", 0.9738, 0.66, 0.8482], ["O", 0.8094, 0.535, 0.909], ["O", 0.3511, 0.1831, 0.6934], ["Dy", 0.0378, 0.2886, 0.8683], ["O", 0.4463, 0.8038, 0.8547], ["O", 0.0416, 0.5365, 0.7067], ["O", 0.0123, 0.0222, 0.9641], ["O", 0.1771, 0.3395, 0.6365], ["Dy", 0.7478, 0.2321, 0.6702], ["O", 0.1806, 0.9564, 0.8555], ["La", 0.6712, 0.0394, 0.8621], ["O", 0.6653, 0.334, 0.964], ["La", 0.6904, 0.6539, 0.9272], ["Dy", 0.8802, 0.0486, 0.9298], ["O", 0.4749, 0.8234, 0.7486], ["O", 0.2275, 0.5563, 0.764], ["O", 0.6756, 0.8324, 0.9611], ["Dy", 0.0066, 0.6392, 0.9359], ["Dy", 0.6623, 0.2232, 0.7989], ["O", 0.8375, 0.2567, 0.8947], ["Dy", 0.6508, 0.1888, 0.9312], ["O", 0.3393, 0.1747, 0.6366], ["Dy", 0.6804, 0.0179, 0.7304], ["Dy", 0.4345, 0.8102, 0.9294], ["Dy", 0.4509, 0.5941, 0.861], ["Dy", 0.8987, 0.0859, 0.8033], ["O", 0.3336, 0.6635, 0.6369], ["O", 0.1045, 0.2287, 0.9122], ["O", 0.4938, 0.9974, 0.9617], ["La", 0.8047, 0.4349, 0.7359], ["O", 0.1631, 0.8436, 0.6373], ["O", 0.1785, 0.9662, 0.7532], ["O", 0.85, 0.6684, 0.9643], ["O", 0.0147, 0.4888, 0.9643], ["O", 0.1021, 0.2841, 0.8003], ["Dy", 0.2086, 0.7484, 0.8609], ["Dy", 0.3697, 0.1763, 0.742], ["O", 0.578, 0.2071, 0.754], ["O", 0.9354, 0.8918, 0.8071], ["Dy", 0.1897, 0.5001, 0.6707], ["O", 0.5047, 0.5092, 0.6363], ["O", 0.2189, 0.7691, 0.9093], ["Dy", 0.5299, 0.375, 0.6654], ["O", 0.9061, 0.0512, 0.8547], ["O", 0.6904, 0.6756, 0.8607], ["O", 0.1362, 0.3006, 0.6955], ["Dy", 0.3239, 0.3567, 0.8028], ["O", 0.3181, 0.1918, 0.9641], ["Dy", 0.9286, 0.851, 0.8623], ["O", 0.1709, 0.5213, 0.8539], ["O", 0.0074, 0.5008, 0.6392], ["O", 0.3617, 0.3686, 0.754], ["Dy", 0.4999, 0.8138, 0.6701]]}, "definitions": "The barrier for holes is the channel's valence edge less the insulator's, and that for electrons is the insulator's conduction edge less the channel's. By our own rule, the glass's valence edge passes over one filled level for every 20 anions, which in oxides usually puts it 0.2 to 0.7 eV under the highest, and with nitrogen can put it further. Its conduction edge passes over up to as many empty levels that are spread over fewer than ten atoms.", "notes_on_the_results": {"caveats": ["Half or more of this design's stacks partly crystallised, so its mean barriers aren't those of a wholly amorphous insulator."]}, "run_times": ["r²SCAN and HSE06 on the channel's crystal in our DFT code (8 atoms): 8 s on 16 vCPUs (Intel Xeon).", "melt, quench and vibrations of the glass with PET-MAD, 6 runs (100 atoms): 828 to 2,396 s each on 4 vCPUs (AMD EPYC, Intel Xeon).", "r²SCAN relaxation of the glass in our DFT code, 6 runs (100 atoms): 415 to 586 s each on 16 vCPUs (AMD EPYC, Intel Xeon).", "levels of the glass in our DFT code, once with HSE06 and twice with dielectric-dependent PBE0, 6 runs (100 atoms): 268 to 704 s each on 16 vCPUs (AMD EPYC, Intel Xeon).", "melt and quench of the insulator on the channel with PET-MAD, 10 runs (270 atoms): 791 to 1,910 s each on 16 vCPUs (AMD EPYC, Intel Xeon).", "r²SCAN relaxation of the stack in our DFT code, 10 runs (366 atoms): 298 to 486 s each on 16 vCPUs (AMD EPYC, Intel Xeon)."]}